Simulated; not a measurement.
{"formula": "Ba3Hf2Se7", "space_group": "Cmmm", "property": "one free layer's structure and bands, and the energy to peel it off the crystal", "method": {"name": "r²SCAN+rVV10, with HSE06 for the gap that is marked so", "program": "dft", "known_error": "In our tests its exfoliation energies lay within the wide scatter of measurements for three crystals and 35% under the one measurement for a fourth, the gaps of 11 monolayers were on average a fifth narrower than tunnelling spectra give on a substrate (which itself narrows them), and the ionisation energies of three dichalcogenides were within 0.15 eV of the usual values on a substrate, so that with the narrow gaps their affinities came out 0.4 to 0.6 eV too large, while wide-gap BN's ionisation energy was 1.5 eV too small. Those tests were all without HSE06."}, "notes": ["The layer's other figures leave out spin–orbit coupling.", "The shortest contact between the crystal's layers is Se–Se.", "The layer was relaxed with about 14 Å of vacuum between its images, keeping its symmetry, and wasn't tested for distortions or unstable vibrations. Its cell is converged to about 0.3% by its stress, with any steps made between relaxations in fixed cells.", "The space group and the ground state are the bulk crystal's, as are the sizes of the errors in the later notes, though their warnings about the method hold for the layer too."], "caution": "Some of these results are doubtful; see the notes after them.", "structure": {"free_layer": {"layer_group_in_its_standard_setting": "p4/mmm", "cell": {"a": 5.141, "b": 5.141, "gamma": 90.0}, "columns": ["element", "x", "y", "height_Å"], "atoms": [["Ba", 0.0, 0.0, -4.744], ["Ba", 0.0, 0.0, 0.0], ["Ba", 0.0, 0.0, 4.744], ["Hf", 0.5, 0.5, -2.739], ["Hf", 0.5, 0.5, 2.739], ["Se", 0.5, 0.5, -5.334], ["Se", 0.0, 0.5, -2.553], ["Se", 0.5, 0.0, -2.553], ["Se", 0.5, 0.5, 0.0], ["Se", 0.0, 0.5, 2.553], ["Se", 0.5, 0.0, 2.553], ["Se", 0.5, 0.5, 5.334]], "relaxed_in": "r²SCAN+rVV10"}, "bulk_crystal": {"cell": {"a": 5.245, "b": 26.245, "c": 5.08}, "sites": [["Ba", "2a", 0, 0, 0], ["Ba", "4i", 0, 0.1816, 0], ["Hf", "4j", 0, 0.3968, 0.5], ["Se", "2c", 0.5, 0, 0.5], ["Se", "4i", 0, 0.4008, 0], ["Se", "4j", 0, 0.0956, 0.5], ["Se", "4j", 0, 0.2978, 0.5]], "relaxed_in": "r²SCAN+rVV10", "starting_structure": "a calculated one from the Alexandria database"}}, "values": {"exfoliation_energy_meV_per_Å2": 22.8, "exfoliation_energy_meV_per_atom": 51, "exfoliation_energy_from_a_better_stacking_meV_per_Å2": 48.9, "layer_band_gap_eV": 0.69, "layer_gap_is_direct": false, "layer_least_direct_gap_eV": 0.89, "layer_valence_top_at": "X", "layer_conduction_bottom_at": "Γ", "layer_band_gap_hse06_eV": 1.05, "layer_band_gap_with_spin_orbit_eV": 0.64, "layer_ionisation_energy_eV": 4.48, "layer_electron_affinity_eV": 3.79, "layer_magnetic_order": "none", "layer_thickness_between_outermost_nuclei_Å": 10.67, "layer_strain_when_freed_percent": {"least": -2.0, "greatest": 1.2}, "layer_spacing_in_the_crystal_Å": 13.12, "shortest_contact_between_layers_Å": 3.63}, "ground_state": {"method": "r²SCAN+rVV10", "program": "dft", "energy_above_hull_meV_per_atom": 114, "magnetic_order": "none"}, "notes_on_the_results": {"notes": ["By an estimate from runs of rigid layers, the crystal would gain 26.1 meV/Å² by sliding its layers to another stacking.", "Where the edges lie is less sure than the gap, since other valleys may come close.", "In HSE06, by the DFT code, at the same positions and without spin–orbit coupling, the layer's gap is 1.05 eV, indirect by 0.21 eV. The crystal's gap in HSE06 is 0.93 eV.", "In the DFT code's r²SCAN+rVV10, the layer's gap is 0.64 eV with spin–orbit coupling and 0.69 eV without.", "The remaining notes are on the crystal's structure and ground state.", "Another structure of this formula, one from Alexandria in space group I4/mmm, lies 64 meV per atom below the crystal.", "At its size, the gap in r²SCAN+rVV10 is typically 20 to 40% too narrow, by our tests, and can be under half the real one."]}, "run_times": {"this_property": ["r²SCAN+rVV10 single point, 14 runs (12 atoms): from 23 s (25 k-points, cell with vacuum) to 79 s (108 k-points) on 4 vCPUs (Intel Xeon), summing to 12 min.", "r²SCAN+rVV10 single point, 33 runs (12 atoms, 108 k-points): 7 to 41 s each on 16 vCPUs, summing to 11 min.", "r²SCAN+rVV10 relaxation in a fixed cell, 4 runs (12 atoms, 36 k-points, cell with vacuum): from 15 s (4 steps) to 19 s (6 steps) on 16 vCPUs (Intel Xeon), summing to 67 s.", "r²SCAN+rVV10 single point with band energies, 2 runs (12 atoms, 36 k-points, bands at 40 k-points): 18 s and 19 s (cell with vacuum) on 16 vCPUs (Intel Xeon).", "r²SCAN+rVV10 single point with band energies, 2 runs (12 atoms, 36 k-points, bands at 8 k-points): 30 s and 42 s (cell with vacuum) on 4 vCPUs (Intel Xeon).", "HSE06 single point with band energies (12 atoms, 36 k-points, bands at 2 k-points): 1.7 min on 32 vCPUs (Intel Xeon).", "HSE06 single point with band energies (12 atoms, 50 k-points, bands at 4 k-points): 63 s on 16 vCPUs (Intel Xeon).", "r²SCAN+rVV10+SOC single point with band energies (12 atoms, 25 k-points, bands at 10 k-points, cell with vacuum): 24 s on 16 vCPUs (Intel Xeon).", "Together these used 5.6 vCPU-hours."]}}